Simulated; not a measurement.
{"formula": "CdZnS2", "space_group": "P-4m2", "property": "point defect", "of": {"defect": "S vacancy"}, "method": {"name": "HSE06 supercell at one k-point, with the atoms held where r²SCAN left them after a search in PBEsol, and corrected for its size", "program": "VASP 6.6.1, with our DFT code for the band gap and the permittivities, and pydefect 0.10.1 for the correction", "known_error": "Seven anion vacancies' levels were 0.5 eV from measured ones on average."}, "notes": ["Charges from +2 to 0 were calculated, in a supercell of 48 atoms whose images lie 10.5 Å apart. There, at one k-point, VASP relaxed seven defect structures with PBEsol, and then, with r²SCAN, the best at each charge that the defect held. A relaxation stops, often at its first step in the second functional, once it is predicted to gain under 4 meV more in the first or 8 meV in the second, and that gain is counted. One that runs out of steps may have up to 50 meV left. The size correction (after Kumagai and Oba) uses a static permittivity of 8.8 to 9.1 by axis.", "The remaining notes are on the crystal's structure and ground state.", "The gap in r²SCAN is typically 20 to 30% too narrow, by our tests."], "caution": "Some of these results are doubtful; see the notes after them.", "values": {"host_band_gap_eV": 2.54, "stable_charges": [2, 0], "further_charges_may_be_stable": true, "transition_levels": [{"charges": "+2/0", "above_valence_band_eV": 1.3, "below_conduction_band_eV": 1.24}]}, "structure": {"cell": {"a": 3.953, "c": 5.709}, "sites": [["Cd", "1a", 0, 0, 0], ["Zn", "1c", 0.5, 0.5, 0.5], ["S", "2g", 0, 0.5, 0.276]], "relaxed_in": "r²SCAN", "starting_structure": "a calculated one from the Materials Project"}, "ground_state": {"method": "r²SCAN", "program": "our DFT code", "energy_above_hull_meV_per_atom": 20, "magnetic_order": "none"}, "notes_on_the_results": {"notes": ["VASP then ran HSE06 on three of the defect's structures and on the perfect cell, with the atoms held. Those are the states that were stable in r²SCAN or might become so, and the hybrid hasn't tested any other charge. The valence-band top is the perfect cell's highest level, moved by r²SCAN's step from its k-point to the true top, and the gap of 2.5 eV is HSE06's by our DFT code.", "As the Fermi level rises through the gap, the defect's charge goes from +2 to 0. (+2/0) lies 1.30 eV above the valence-band top and 1.24 eV below the conduction-band bottom. It takes more than one electron at once (negative U), and there the charge +1 lies 0.29 eV higher. No negative state was found to be stable in the gap.", "Counting from the valence-band top, the study from r²SCAN's energies, in the same gap, has (+2/0) at 1.19 eV.", "At a charge of +2, its 2 nearest Zn (at first 2.35 Å away) move about 0.65 Å outwards, and its 2 nearest Cd (at first 2.53 Å away) move about 0.55 Å outwards. At a charge of 0, its 2 nearest Zn (at first 2.35 Å away) move about 0.45 Å outwards, and its 2 nearest Cd (at first 2.53 Å away) move about 0.65 Å inwards.", "No run was made at a negative charge, since the search stops where PBEsol shows no level of the defect's own for more electrons, so such a state isn't ruled out.", "HSE06 often makes so wide a gap too narrow, by a few tenths of an eV or, in the widest, by over 2 eV, so levels may lie further from one edge or both than is given, and one just inside the true gap may be missed.", "The remaining notes are on the crystal's structure and ground state.", "Another structure of this formula, one built by analogy in space group I-42d, lies 12 meV per atom below the crystal."]}, "run_times": {"this_property": ["Our DFT code, r²SCAN single point (4 atoms, 96 k-points): 2 s on 4 vCPUs (Intel Xeon).", "Our DFT code, HSE06 single point (4 atoms, 108 k-points): 6 s on 16 vCPUs (Intel Xeon).", "Our DFT code, r²SCAN single point with band energies (4 atoms, 216 k-points, bands at 4 k-points): 4 s on 4 vCPUs (Intel Xeon).", "Our DFT code, r²SCAN DFPT Γ-point phonons, permittivity and Born charges with their ground state (4 atoms, 150 k-points, 600-point k-mesh for the field's response in a reduced basis): 1.7 min on 4 vCPUs (Intel Xeon).", "pydefect, finite-size charge corrections, 8 runs: 2 to 3 s each on 4 vCPUs (AMD EPYC), summing to 17 s.", "Its runs, timed or not, include those on the perfect crystal, and the semilocal search for the defect's structures."]}}